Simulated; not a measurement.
{"formula": "CsLiSO3·2H2O", "space_group": "Cm", "property": "Seebeck coefficient against doping and temperature", "of": {"carriers": "electrons"}, "method": {"name": "Boltzmann equation at a constant relaxation time, on r²SCAN's bands with spin–orbit coupling", "program": "The DFT code and BoltzTraP2 26.3.1", "known_error": "In our only tests with gaps over 1 eV in r²SCAN, on three oxides and TiCoSb, whose gaps reach 2.2 eV, it fell short of all 14 measured coefficients, typically by a third."}, "notes": ["BoltzTraP2 interpolated the bands from 269 k-points that symmetry leaves distinct, and misses further points near the edges by about 1 meV.", "Each mass is that of one parabolic band with as many electrons and the same conductivity or Seebeck coefficient.", "The values without an axis are for grains of all orientations side by side. In so low a symmetry the axes are the conductivity's principal ones, which are found anew at each doping and temperature.", "While one sign of carrier conducts, the coefficient depends on how the relaxation time changes with energy, and not on its length. The second set of values has scattering in proportion to the density of states, which in doped crystals missed measurements by more, nearly always falling short, and sometimes had the wrong sign.", "The highest power factor is sought among the dopings of 10¹⁷ to 10²¹ per cm³ that give the coefficient the carriers' own sign, and leave the Fermi level within 0.5 eV of the gap.", "Doping only moves the Fermi level in the static crystal's bands, which is crude at 10²¹ per cm³. Phonon drag and polarons are left out, and whether the crystal can be so doped or so heated isn't calculated.", "The remaining notes are on the crystal's structure and ground state.", "The gap in r²SCAN is typically 20 to 30% too narrow, by our tests."], "structure": {"cell": {"a": 11.914, "b": 5.655, "c": 4.766, "beta": 108.67}, "sites": [["Cs", "2a", 0, 0, 0], ["Li", "2a", 0.3216, 0, 0.3788], ["H", "2a", 0.5413, 0, 0.4515], ["H", "2a", 0.5417, 0, 0.7859], ["H", "4b", 0.2363, 0.1347, 0.7816], ["S", "2a", 0.7405, 0, 0.2804], ["O", "2a", 0.2247, 0, 0.6454], ["O", "2a", 0.4903, 0, 0.5781], ["O", "2a", 0.6044, 0, 0.1691], ["O", "4b", 0.2763, 0.2841, 0.1341]], "relaxed_in": "r²SCAN", "starting_structure": "a measured one from the Crystallography Open Database"}, "values": {"net_doping_per_cm3": [1e+18, 1e+19, 1e+20, 1e+21], "seebeck_coefficient_microvolt_per_K": {"300 K": [-593, -396, -207, -73], "600 K": [-687, -489, -294, -118], "900 K": [-732, -534, -336, -146]}, "seebeck_coefficient_with_scattering_by_density_of_states_microvolt_per_K": {"300 K": [-532, -336, -155, -36], "600 K": [-632, -434, -242, -95], "900 K": [-694, -496, -301, -134]}, "seebeck_coefficient_by_axis_microvolt_per_K": {"best conducting": {"300 K": [-600, -403, -213, -80], "600 K": [-698, -500, -305, -129], "900 K": [-743, -545, -348, -156]}, "second": {"300 K": [-584, -386, -194, -34], "600 K": [-652, -454, -256, -67], "900 K": [-685, -487, -288, -91]}, "third": {"300 K": [-566, -369, -185, -91], "600 K": [-680, -482, -289, -114], "900 K": [-722, -524, -327, -131]}}, "conductivity_over_relaxation_time_1e18_per_ohm_m_s": {"300 K": [0.024, 0.24, 2.3, 19], "600 K": [0.021, 0.21, 2.0, 18], "900 K": [0.019, 0.19, 1.8, 17]}, "conductivity_over_relaxation_time_by_axis_1e18_per_ohm_m_s": {"best conducting": {"300 K": [0.048, 0.48, 4.7, 44], "600 K": [0.045, 0.45, 4.5, 42], "900 K": [0.043, 0.43, 4.2, 40]}, "second": {"300 K": [0.018, 0.18, 1.7, 10], "600 K": [0.013, 0.13, 1.3, 8.2], "900 K": [0.0097, 0.096, 0.93, 6.6]}, "third": {"300 K": [0.0055, 0.054, 0.48, 4.0], "600 K": [0.0042, 0.042, 0.41, 3.6], "900 K": [0.0037, 0.037, 0.36, 3.2]}}, "fermi_level_above_the_conduction_band_bottom_eV": {"300 K": [-0.11, -0.05, 0.02, 0.15], "600 K": [-0.28, -0.17, -0.04, 0.13], "900 K": [-0.48, -0.3, -0.12, 0.1]}, "conductivity_mass_in_electron_masses": {"300 K": [1.2, 1.2, 1.2, 1.5], "600 K": [1.4, 1.4, 1.4, 1.6], "900 K": [1.5, 1.5, 1.5, 1.7]}, "seebeck_mass_in_electron_masses": {"300 K": [2.2, 2.2, 2.2, 2.5], "600 K": [2.2, 2.2, 2.3, 2.2], "900 K": [2.1, 2.1, 2.1, 2.0]}, "highest_power_factor_over_relaxation_time_1e10_W_per_m_K2_s": {"300 K": 11, "600 K": 27, "900 K": 37}, "doping_at_that_power_factor_per_cm3": {"300 K": 3e+20, "600 K": 6e+20, "900 K": 7e+20}, "seebeck_coefficient_at_that_power_factor_microvolt_per_K": {"300 K": -129, "600 K": -156, "900 K": -174}, "gap_of_these_bands_eV": 5.01}, "ground_state": {"method": "r²SCAN", "program": "dft", "energy_above_hull_meV_per_atom": 45, "magnetic_order": "none"}, "notes_on_the_results": {"notes": ["The bands have a gap of 5.01 eV, against a gap of 5.01 eV without spin–orbit coupling.", "Within 0.3 eV of their bottom, the conduction bands have minima at a point near k = (0.39, 0, 0) (2 valleys) and at the zone-boundary point k = (0.5, 0.5, 0) (2 valleys, 0.12 eV higher). Here k is in the reciprocal axes of the conventional cell. Valleys with a barrier of under 15 meV between them count as one."]}, "run_times": {"this_property": ["r²SCAN+SOC single point with band energies, 3 runs (12 atoms, 60 k-points): from 15 s (bands at 19 k-points) to 20 s (bands at 212 k-points) on 16 vCPUs, summing to 51 s.", "BoltzTraP2, band interpolation and Boltzmann transport (12 atoms, 8 bands, 269 irreducible k-points): 6 s on 4 vCPUs (AMD EPYC).", "BoltzTraP2, band interpolation and search for valleys (12 atoms, 8 bands, 269 irreducible k-points): 3 s on 4 vCPUs (AMD EPYC).", "Together these used 14 vCPU-minutes."]}}